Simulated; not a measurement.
{"formula": "GdLuO3", "space_group": "Pnma", "property": "shifts of the vibrations at Γ with pressure", "method": {"name": "harmonic modes at Γ, from force constants by displacements in r²SCAN, in cells with 2% less and more volume, with the shape and atoms relaxed, in the same magnetic order", "program": "The DFT code, with our own scripts for the modes and their slopes", "known_error": "We haven't tested a magnet's slopes against measurement, but in 14 insulators without moments, half of 62 measured slopes, all under 10 cm⁻¹ per GPa, were met within 0.4."}, "notes": ["A Grüneisen parameter is −d ln ν/d ln V, and a slope is that times the frequency over the bulk modulus, both at zero pressure and 0 K.", "Under 50 cm⁻¹ neither a Grüneisen parameter nor a slope counts as a value, since a small error in the forces can change them much.", "In our tests, two codes' Grüneisen parameters differed by up to 0.15 for lines above 170 cm⁻¹, and mostly by up to 0.4 for those from 90 to 150, and none under 90 was compared. For a line near 90 cm⁻¹ that pressure softens fast, they were −5.9 and −4.4.", "Polar modes are taken at their transverse frequencies.", "Wavevectors q are in the reciprocal axes of the conventional cell.", "The remaining notes are on the crystal's structure and ground state.", "The gap in r²SCAN is typically 20 to 30% too narrow, by our tests.", "r²SCAN can choose the wrong magnetic order, or give one to a crystal that really has none."], "caution": "Some of these results are doubtful; see the notes after them.", "values": {"highest_mode_slope_cm-1_per_GPa": 4.2, "highest_mode_gruneisen_parameter": 1.03, "least_gruneisen_parameter_of_modes_from_50_cm-1": -5.3, "modes": [{"frequency_cm-1": 29, "symmetry": "B2u", "allowed_in": "infrared", "gruneisen_parameter": null, "slope_cm-1_per_GPa": null, "kinetic_energy_and_motion": "O 64%, Lu 20%, Gd 16%; stretches Gd–O"}, {"frequency_cm-1": 53, "symmetry": "Au", "allowed_in": "neither Raman nor infrared", "gruneisen_parameter": -5.3, "slope_cm-1_per_GPa": -1.8, "kinetic_energy_and_motion": "O 46%, Lu 33%, Gd 21%"}, {"frequency_cm-1": 65, "symmetry": "B3u", "allowed_in": "infrared", "gruneisen_parameter": 1.9, "slope_cm-1_per_GPa": 0.8, "kinetic_energy_and_motion": "Gd 52%, Lu 39%"}, {"frequency_cm-1": 80, "symmetry": "B3g", "allowed_in": "Raman", "gruneisen_parameter": 3.0, "slope_cm-1_per_GPa": 1.6, "kinetic_energy_and_motion": "Gd 81%, O 19%"}, {"frequency_cm-1": 85, "symmetry": "B1u", "allowed_in": "infrared", "gruneisen_parameter": 1.8, "slope_cm-1_per_GPa": 0.9, "kinetic_energy_and_motion": "Gd 58%, Lu 38%"}, {"frequency_cm-1": 94, "symmetry": "B1g", "allowed_in": "Raman", "gruneisen_parameter": 0.4, "slope_cm-1_per_GPa": 0.2, "kinetic_energy_and_motion": "Gd 63%, O 37%"}, {"frequency_cm-1": 99, "symmetry": "Ag", "allowed_in": "Raman", "gruneisen_parameter": 2.5, "slope_cm-1_per_GPa": 1.6, "kinetic_energy_and_motion": "Gd 88%"}, {"frequency_cm-1": 102, "symmetry": "Au", "allowed_in": "neither Raman nor infrared", "gruneisen_parameter": 0.9, "slope_cm-1_per_GPa": 0.6, "kinetic_energy_and_motion": "Lu 82%, Gd 16%"}, {"frequency_cm-1": 107, "symmetry": "B2u", "allowed_in": "infrared", "gruneisen_parameter": 0.1, "slope_cm-1_per_GPa": 0.0, "kinetic_energy_and_motion": "Lu 77%, Gd 18%"}, {"frequency_cm-1": 111, "symmetry": "B2g", "allowed_in": "Raman", "gruneisen_parameter": 1.1, "slope_cm-1_per_GPa": 0.8, "kinetic_energy_and_motion": "Gd 97%"}, {"frequency_cm-1": 117, "symmetry": "Ag", "allowed_in": "Raman", "gruneisen_parameter": 1.7, "slope_cm-1_per_GPa": 1.3, "kinetic_energy_and_motion": "Gd 81%, O 19%"}, {"frequency_cm-1": 121, "symmetry": "Au", "allowed_in": "neither Raman nor infrared", "gruneisen_parameter": 1.0, "slope_cm-1_per_GPa": 0.8, "kinetic_energy_and_motion": "Gd 57%, Lu 32%"}, {"frequency_cm-1": 128, "symmetry": "B1u", "allowed_in": "infrared", "gruneisen_parameter": 1.1, "slope_cm-1_per_GPa": 0.9, "kinetic_energy_and_motion": "Lu 40%, Gd 37%, O 23%"}, {"frequency_cm-1": 139, "symmetry": "B3u", "allowed_in": "infrared", "gruneisen_parameter": 1.6, "slope_cm-1_per_GPa": 1.4, "kinetic_energy_and_motion": "Gd 48%, Lu 46%"}, {"frequency_cm-1": 143, "symmetry": "Au", "allowed_in": "neither Raman nor infrared", "gruneisen_parameter": -0.2, "slope_cm-1_per_GPa": -0.2, "kinetic_energy_and_motion": "Lu 54%, O 45%"}, {"frequency_cm-1": 144, "symmetry": "B3u", "allowed_in": "infrared", "gruneisen_parameter": 1.6, "slope_cm-1_per_GPa": 1.4, "kinetic_energy_and_motion": "Lu 77%, O 17%"}, {"frequency_cm-1": 148, "symmetry": "B1u", "allowed_in": "infrared", "gruneisen_parameter": 2.2, "slope_cm-1_per_GPa": 2.0, "kinetic_energy_and_motion": "Lu 89%"}, {"frequency_cm-1": 152, "symmetry": "B2u", "allowed_in": "infrared", "gruneisen_parameter": 1.7, "slope_cm-1_per_GPa": 1.6, "kinetic_energy_and_motion": "Lu 78%, O 18%"}, {"frequency_cm-1": 152, "symmetry": "B2g", "allowed_in": "Raman", "gruneisen_parameter": 1.7, "slope_cm-1_per_GPa": 1.6, "kinetic_energy_and_motion": "Gd 97%"}, {"frequency_cm-1": 178, "symmetry": "Au", "allowed_in": "neither Raman nor infrared", "gruneisen_parameter": 0.82, "slope_cm-1_per_GPa": 0.9, "kinetic_energy_and_motion": "Lu 91%"}, {"frequency_cm-1": 182, "symmetry": "B1g", "allowed_in": "Raman", "gruneisen_parameter": 1.17, "slope_cm-1_per_GPa": 1.4, "kinetic_energy_and_motion": "O 70%, Gd 30%; stretches Gd–O"}, {"frequency_cm-1": 199, "symmetry": "B1u", "allowed_in": "infrared", "gruneisen_parameter": 0.22, "slope_cm-1_per_GPa": 0.3, "kinetic_energy_and_motion": "O 51%, Lu 39%"}, {"frequency_cm-1": 200, "symmetry": "B2u", "allowed_in": "infrared", "gruneisen_parameter": 0.59, "slope_cm-1_per_GPa": 0.8, "kinetic_energy_and_motion": "Lu 72%, Gd 16%"}, {"frequency_cm-1": 204, "symmetry": "B3u", "allowed_in": "infrared", "gruneisen_parameter": 1.25, "slope_cm-1_per_GPa": 1.6, "kinetic_energy_and_motion": "Lu 49%, O 33%, Gd 19%"}, {"frequency_cm-1": 230, "symmetry": "B1u", "allowed_in": "infrared", "gruneisen_parameter": 1.32, "slope_cm-1_per_GPa": 1.9, "kinetic_energy_and_motion": "Lu 41%, Gd 40%, O 19%"}, {"frequency_cm-1": 233, "symmetry": "Ag", "allowed_in": "Raman", "gruneisen_parameter": 1.2, "slope_cm-1_per_GPa": 1.8, "kinetic_energy_and_motion": "O 71%, Gd 29%; stretches Gd–O"}, {"frequency_cm-1": 238, "symmetry": "B3u", "allowed_in": "infrared", "gruneisen_parameter": 1.41, "slope_cm-1_per_GPa": 2.1, "kinetic_energy_and_motion": "O 55%, Gd 23%, Lu 22%; stretches Gd–O"}, {"frequency_cm-1": 263, "symmetry": "B3g", "allowed_in": "Raman", "gruneisen_parameter": 0.25, "slope_cm-1_per_GPa": 0.4, "kinetic_energy_and_motion": "O 82%, Gd 18%; stretches Gd–O"}, {"frequency_cm-1": 266, "symmetry": "B3u", "allowed_in": "infrared", "gruneisen_parameter": 0.91, "slope_cm-1_per_GPa": 1.6, "kinetic_energy_and_motion": "O 79%"}, {"frequency_cm-1": 287, "symmetry": "B2g", "allowed_in": "Raman", "gruneisen_parameter": 0.88, "slope_cm-1_per_GPa": 1.6, "kinetic_energy_and_motion": "O 97%; stretches Gd–O"}, {"frequency_cm-1": 293, "symmetry": "Ag", "allowed_in": "Raman", "gruneisen_parameter": 1.56, "slope_cm-1_per_GPa": 2.9, "kinetic_energy_and_motion": "O 99%; stretches Gd–O"}, {"frequency_cm-1": 326, "symmetry": "B1u", "allowed_in": "infrared", "gruneisen_parameter": 0.6, "slope_cm-1_per_GPa": 1.2, "kinetic_energy_and_motion": "O 97%"}, {"frequency_cm-1": 340, "symmetry": "B2u", "allowed_in": "infrared", "gruneisen_parameter": 2.22, "slope_cm-1_per_GPa": 4.8, "kinetic_energy_and_motion": "O 92%; stretches Gd–O and Lu–O"}, {"frequency_cm-1": 342, "symmetry": "Au", "allowed_in": "neither Raman nor infrared", "gruneisen_parameter": 1.83, "slope_cm-1_per_GPa": 4.0, "kinetic_energy_and_motion": "O 95%; stretches Gd–O and Lu–O"}, {"frequency_cm-1": 343, "symmetry": "B2g", "allowed_in": "Raman", "gruneisen_parameter": 1.04, "slope_cm-1_per_GPa": 2.3, "kinetic_energy_and_motion": "O 99%"}, {"frequency_cm-1": 375, "symmetry": "B1u", "allowed_in": "infrared", "gruneisen_parameter": 1.32, "slope_cm-1_per_GPa": 3.1, "kinetic_energy_and_motion": "O 94%; stretches Gd–O"}, {"frequency_cm-1": 382, "symmetry": "B1g", "allowed_in": "Raman", "gruneisen_parameter": 1.98, "slope_cm-1_per_GPa": 4.8, "kinetic_energy_and_motion": "O 96%; stretches Gd–O and Lu–O"}, {"frequency_cm-1": 383, "symmetry": "B3u", "allowed_in": "infrared", "gruneisen_parameter": 1.67, "slope_cm-1_per_GPa": 4.1, "kinetic_energy_and_motion": "O 96%; stretches Gd–O"}, {"frequency_cm-1": 394, "symmetry": "Au", "allowed_in": "neither Raman nor infrared", "gruneisen_parameter": 2.89, "slope_cm-1_per_GPa": 7.3, "kinetic_energy_and_motion": "O 98%; stretches Lu–O"}, {"frequency_cm-1": 413, "symmetry": "Ag", "allowed_in": "Raman", "gruneisen_parameter": 1.59, "slope_cm-1_per_GPa": 4.2, "kinetic_energy_and_motion": "O 99%; stretches Gd–O"}, {"frequency_cm-1": 427, "symmetry": "B3g", "allowed_in": "Raman", "gruneisen_parameter": 1.4, "slope_cm-1_per_GPa": 3.8, "kinetic_energy_and_motion": "O 100%; stretches Gd–O"}, {"frequency_cm-1": 430, "symmetry": "B2u", "allowed_in": "infrared", "gruneisen_parameter": 2.24, "slope_cm-1_per_GPa": 6.1, "kinetic_energy_and_motion": "O 99%; stretches Lu–O"}, {"frequency_cm-1": 435, "symmetry": "B2g", "allowed_in": "Raman", "gruneisen_parameter": 1.29, "slope_cm-1_per_GPa": 3.6, "kinetic_energy_and_motion": "O 99%; stretches Gd–O"}, {"frequency_cm-1": 453, "symmetry": "B2u", "allowed_in": "infrared", "gruneisen_parameter": 1.64, "slope_cm-1_per_GPa": 4.8, "kinetic_energy_and_motion": "O 97%; stretches Lu–O"}, {"frequency_cm-1": 455, "symmetry": "Ag", "allowed_in": "Raman", "gruneisen_parameter": 0.9, "slope_cm-1_per_GPa": 2.6, "kinetic_energy_and_motion": "O 100%; stretches Gd–O"}, {"frequency_cm-1": 464, "symmetry": "B3g", "allowed_in": "Raman", "gruneisen_parameter": 2.45, "slope_cm-1_per_GPa": 7.2, "kinetic_energy_and_motion": "O 100%; stretches Lu–O"}, {"frequency_cm-1": 471, "symmetry": "B3u", "allowed_in": "infrared", "gruneisen_parameter": 1.53, "slope_cm-1_per_GPa": 4.6, "kinetic_energy_and_motion": "O 98%; stretches Lu–O"}, {"frequency_cm-1": 480, "symmetry": "B1u", "allowed_in": "infrared", "gruneisen_parameter": 1.22, "slope_cm-1_per_GPa": 3.7, "kinetic_energy_and_motion": "O 99%; stretches Lu–O and Gd–O"}, {"frequency_cm-1": 489, "symmetry": "Au", "allowed_in": "neither Raman nor infrared", "gruneisen_parameter": 1.39, "slope_cm-1_per_GPa": 4.3, "kinetic_energy_and_motion": "O 98%; stretches Lu–O"}, {"frequency_cm-1": 504, "symmetry": "B3u", "allowed_in": "infrared", "gruneisen_parameter": 0.87, "slope_cm-1_per_GPa": 2.8, "kinetic_energy_and_motion": "O 95%; stretches Gd–O"}, {"frequency_cm-1": 514, "symmetry": "B1g", "allowed_in": "Raman", "gruneisen_parameter": 1.54, "slope_cm-1_per_GPa": 5.0, "kinetic_energy_and_motion": "O 100%; stretches Lu–O"}, {"frequency_cm-1": 525, "symmetry": "Ag", "allowed_in": "Raman", "gruneisen_parameter": 1.48, "slope_cm-1_per_GPa": 5.0, "kinetic_energy_and_motion": "O 100%; stretches Lu–O"}, {"frequency_cm-1": 529, "symmetry": "B2g", "allowed_in": "Raman", "gruneisen_parameter": 0.98, "slope_cm-1_per_GPa": 3.3, "kinetic_energy_and_motion": "O 100%; stretches Gd–O"}, {"frequency_cm-1": 530, "symmetry": "B1u", "allowed_in": "infrared", "gruneisen_parameter": 1.16, "slope_cm-1_per_GPa": 3.9, "kinetic_energy_and_motion": "O 98%; stretches Gd–O and Lu–O"}, {"frequency_cm-1": 570, "symmetry": "B1g", "allowed_in": "Raman", "gruneisen_parameter": 1.64, "slope_cm-1_per_GPa": 6.0, "kinetic_energy_and_motion": "O 97%; stretches Lu–O"}, {"frequency_cm-1": 639, "symmetry": "B3g", "allowed_in": "Raman", "gruneisen_parameter": 1.17, "slope_cm-1_per_GPa": 4.8, "kinetic_energy_and_motion": "O 100%; stretches Lu–O"}, {"frequency_cm-1": 645, "symmetry": "B2g", "allowed_in": "Raman", "gruneisen_parameter": 1.03, "slope_cm-1_per_GPa": 4.2, "kinetic_energy_and_motion": "O 100%; stretches Lu–O"}], "bulk_modulus_GPa": 157, "percent_change_of_axes_for_1_percent_of_volume": {"a": 0.2, "b": 0.52, "c": 0.28}}, "structure": {"cell": {"a": 5.905, "b": 8.263, "c": 5.632}, "sites": [["Gd", "4c", 0.0563, 0.25, 0.4805], ["Lu", "4a", 0, 0, 0], ["O", "4c", 0.4319, 0.25, 0.6406], ["O", "8d", 0.191, 0.5742, 0.6874]], "relaxed_in": "r²SCAN", "starting_structure": "a calculated one from the Materials Project"}, "ground_state": {"method": "r²SCAN", "program": "dft", "energy_above_hull_meV_per_atom": 46, "magnetic_order": "antiferromagnetic"}, "notes_on_the_results": {"notes": ["The line at 29 cm⁻¹ moves too unevenly on the two sides to have a single slope. Squeezing and stretching give Grüneisen parameters of 13.94 and 7.59. Any other figure for such a line is the mean of the two sides', and counts as no value.", "Its harmonic spectrum, by frozen waves, has a mode of 44i cm⁻¹ at q = (1/2, 0, 1/2), so the crystal may distort at 0 K, and all of this is for the undistorted structure.", "The remaining notes are on the crystal's structure and ground state.", "Another structure of this formula, one built by analogy with a form of GdErO₃, in space group C2, lies 35 meV per atom below the crystal."]}, "run_times": {"this_property": ["r²SCAN relaxation in a fixed cell, 6 runs (20 atoms, 150 k-points, spin-polarised): from 55 s (3 steps) to 89 s (4 steps) on 16 vCPUs (AMD EPYC), summing to 7.6 min.", "r²SCAN finite-difference Γ-point phonons with their ground state, 3 runs (20 atoms, 36 k-points, spin-polarised): 6.6 to 7.8 min each on 16 vCPUs (AMD EPYC), summing to 21 min.", "Together these used 7.6 vCPU-hours."]}}